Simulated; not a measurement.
{"property": "core-level binding energies and their shifts (XPS)", "surface": "bare TiN(100)", "species": "SiF4 (silicon tetrafluoride), adsorbed whole. Its Si is bonded to 1 N of the surface; 4 of its F are each bonded to 1 Ti of the surface.", "structure_from": "r²SCAN+rVV10 in our DFT code relaxed it, after a search with a learned potential. It's the lowest structure found in which the adsorbate stays whole, and its reactions, which may lead lower, weren't searched for. In that functional it lies at -1.81 eV from the clean slab and the free adsorbate.", "series": ["Core levels after adsorption of the compounds SiX4 on bare TiN(100), changing the ligands", "Core levels after adsorption of the compounds MF4 on bare TiN(100), changing the central atom M", "Core levels after adsorption of SiF4 on the metals, nitrides and oxides that meet in selective deposition, changing the surface"], "slab": "The slab was cut from the bulk crystal, with 4 atomic layers. The lowest 2 are held at the bulk's places. Here its cell has 52 Ti, 52 N, Si and 4 F in all, on 1.16 nm², which makes 0.86 of the added species per nm².", "definition": "A binding energy is the energy that takes one electron out of that atom's core shell, with the other electrons relaxed and the nuclei held, as in the main line of an X-ray photoelectron spectrum (XPS). It counts from the Fermi level. For a shift from a gas, the clean face's work function is added. A shift is this line less the other, so that a positive one is a higher binding energy. Its initial-state part is the change in the depth of the shell's Kohn–Sham level without a hole, and its final-state part is the rest, which is negative where the hole is better screened. Satellites, multiplets and vibrations are left out.", "method": "Plane-wave PAW DFT in VASP 6.6.1, in r²SCAN, RPBE and PBEsol, all on that one structure, with a cutoff of 450 eV, real-space projectors, Gaussian smearing of 0.15 eV, a Γ-centred 3×3 mesh, and the Coulomb kernel cut off across the vacuum. The PAW files are Ti_sv, N_GW, Si_GW and F. Each energy is the difference of two self-consistent total energies, with and without the hole (ΔSCF). The hole is spherical and has no spin, and the rest of the core is frozen. The runs have no spin. The electron goes to the Fermi level. Our own classical correction, for a charge and its mirror image with the calculated dipole, takes out the repulsion of the hole's periodic images. Charges are Bader's, from critic2, and count the hole's own. They're only a rough guide to a shift, since a hole makes its atom's basin swell, and the border between two atoms of one element moves easily. So a species' gain of Bader electrons overstates what the hole draws from the slab, most of all where its atom is bonded to the surface. A bond here is a distance within about 0.4 Å of the sum of two covalent radii.", "scale": "The calculation gives only differences, so each functional is made to match one measured line of each element, which no shift depends on: Si 2p3/2 at 107.1 eV in SiH4 gas (our estimate from the 107.3 eV that Ozaki et al., 2016 give for Si 2p, which we take for the doublet's centre); F 1s at 694.31 eV in HF gas (as given by Beach, 1985); Ti 2p3/2 at 453.8 eV from the Fermi level in titanium (as given by the X-Ray Data Booklet); N 1s at 405.52 eV in NH3 gas (as given by Jana and Herbert, 2023).", "known_errors": "Our lab check was on faces of metals, clean and with atoms or small molecules. r²SCAN missed 19 measured shifts of the substrate's own top atoms by 0.07 eV on average, or 20% of their mean size (RPBE by 0.06 eV and PBEsol by 0.06 eV), and by 0.1 at most, and had the right sign in 15 of the 15 of 0.2 eV or more. It missed 34 binding energies by 0.20 eV on average, or 0.05% (RPBE by 0.26 eV and PBEsol by 0.27 eV), and by 0.7 at most. In a change of those from one species or surface to another it missed by 0.29 eV, or 23% of the changes' mean size. That met our own marks. It had no case like this one, with such a species on this sort of substrate, so these values' errors may be larger. The scale of Ti is set in a metallic crystal, and carries over to other materials less well. On such scales r²SCAN's binding energies of gases were off from measurements by -0.1 to +0.1 eV for Sn, -1.2 to -0.3 eV for Ti, -1.1 to -0.3 eV for Cr, +0.3 to +0.4 eV for Fe and +0.2 to +0.9 eV for Co (at most 0.3%), and no other element was tested. A distance between such a line and another element's has that error too, and shifts between like compounds should be surer. On the molecules by which we chose the PAW files, r²SCAN's shifts differed on average from those of all-electron PySCF, whose whole core relaxes, by 0.18 eV for Si (7%; 6 molecules; 0.11 eV in the final-state part alone), 0.03 eV for F (3%; 8 molecules; 0.01 eV in the final-state part alone), 0.09 eV for Ti (3%; 3 molecules; 0.10 eV in the final-state part alone) and 0.04 eV for N (1%; 8 molecules; 0.02 eV in the final-state part alone). In tests on Al, Cu or Ru, a line moved by 0.02 eV on average and 0.07 at most with the holes twice as far apart, at the same coverage (6 holes, in PBEsol); by 0.01 eV on average and 0.02 at most with a finer k-mesh (6 holes, in PBEsol); by 0.04 eV on average and 0.14 at most with a cutoff of 600 eV and exact projectors (6 holes, in r²SCAN). At the top of a tall species the holes' distance moved one by 0.11 eV. No thicker slab of a metal was tested. No shift of a surface species from a free molecule was checked against measurements, and such a one also has the error of the face's vacuum level. The lines are for this coverage, and include the field of the species in the other cells. In three PBEsol tests outside metals, a quarter of the coverage moved a line by 0.14 to 0.37 eV, or 14 to 27% of the species' change to the vacuum level. A line also depends on its structure: bonds 0.02 Å shorter moved one molecule's Hf 4f by 0.22 eV.", "substrate": {"about": "Its own lines are of a hole in a supercell of 128 atoms of the bulk crystal, at the slab's calculated lattice. The scales' crystals have lattices of their own, so even a pure metal's line can differ a little from the one that sets its scale.", "binding_energy_eV": {"Ti 2p3/2": {"r²SCAN": 454.73, "RPBE": 454.75, "PBEsol": 454.76}, "N 1s": {"r²SCAN": 397.22, "RPBE": 397.22, "PBEsol": 397.43}}, "clean_face's_work_function_eV": {"r²SCAN": 2.71, "RPBE": 2.63, "PBEsol": 2.91}, "work_function_with_the_species_in_r²SCAN_eV": 3.31}, "lines": [{"line": "Si 2p3/2", "atom": "Si1", "which_is": "Si in SiF4, bonded to 4 F, and to N of the surface", "atoms_like_it_with_itself": 1, "bond_lengths_ang": {"F": [1.67, 1.67, 1.68, 1.68], "surface N": [1.71]}, "height_over_the_clean_face's_outermost_heavy_atom_ang": 1.7, "binding_energy_eV": {"r²SCAN": 104.18, "RPBE": 103.83, "PBEsol": 103.74}, "shifts": [{"from": "free SiF4's Si bonded to 4 F", "eV": {"r²SCAN": -4.98, "RPBE": -5.09, "PBEsol": -4.95}, "initial-state_part_in_r²SCAN_eV": -1.3, "final-state_part_in_r²SCAN_eV": -3.68}], "in_r²SCAN": {"bader_charge_without_and_with_the_hole_e": [3.23, 3.18], "species'_gain_of_bader_electrons_with_the_hole": 0.81, "correction_for_the_hole's_images_already_included_eV": 0.0}}, {"line": "F 1s", "atom": "F2", "which_is": "F in SiF4, bonded to Si, and to Ti of the surface", "atoms_like_it_with_itself": 4, "bond_lengths_ang": {"Si": [1.68], "surface Ti": [2.31]}, "height_over_the_clean_face's_outermost_heavy_atom_ang": 2.1, "binding_energy_eV": {"r²SCAN": 687.17, "RPBE": 686.87, "PBEsol": 686.91}, "shifts": [{"from": "free SiF4's F bonded to Si", "eV": {"r²SCAN": -4.69, "RPBE": -4.85, "PBEsol": -4.71}, "initial-state_part_in_r²SCAN_eV": -1.7, "final-state_part_in_r²SCAN_eV": -2.99}], "in_r²SCAN": {"bader_charge_without_and_with_the_hole_e": [-0.84, -0.09], "species'_gain_of_bader_electrons_with_the_hole": 0.4, "correction_for_the_hole's_images_already_included_eV": -0.03}}, {"line": "Ti 2p3/2", "atom": "Ti3", "which_is": "surface Ti bonded to 5 N, and to F of the species", "atoms_like_it_with_itself": 4, "bond_lengths_ang": {"N": [2.01, 2.03, 2.12, 2.14, 2.25], "species F": [2.31]}, "height_over_the_clean_face's_outermost_heavy_atom_ang": -0.1, "binding_energy_eV": {"r²SCAN": 454.8, "RPBE": 454.81, "PBEsol": 454.81}, "shifts": [{"from": "the substrate's own line", "eV": {"r²SCAN": 0.07, "RPBE": 0.05, "PBEsol": 0.05}, "initial-state_part_in_r²SCAN_eV": 0.17, "final-state_part_in_r²SCAN_eV": -0.1}], "in_r²SCAN": {"bader_charge_without_and_with_the_hole_e": [1.85, 1.47], "correction_for_the_hole's_images_already_included_eV": 0.0}}, {"line": "N 1s", "atom": "N4", "which_is": "surface N bonded to 5 Ti, and to Si of the species", "atoms_like_it_with_itself": 1, "bond_lengths_ang": {"Ti": [2.2, 2.25, 2.25, 2.25, 2.25], "species Si": [1.71]}, "height_over_the_clean_face's_outermost_heavy_atom_ang": 0.0, "binding_energy_eV": {"r²SCAN": 397.55, "RPBE": 397.49, "PBEsol": 397.69}, "shifts": [{"from": "the substrate's own line", "eV": {"r²SCAN": 0.33, "RPBE": 0.27, "PBEsol": 0.25}, "initial-state_part_in_r²SCAN_eV": -0.18, "final-state_part_in_r²SCAN_eV": 0.51}], "in_r²SCAN": {"bader_charge_without_and_with_the_hole_e": [-2.05, -1.63], "correction_for_the_hole's_images_already_included_eV": 0.0}}], "agreement_of_the_functionals": {"shifts_whose_sign_they_agree_on": 3, "shifts_whose_sign_they_disagree_on": 0, "other_shifts_within_0.1_eV_of_zero_in_one_or_more": 1, "their_mean_span": "0.10 eV, or 4% of the shifts' mean size"}, "clean_face's_top_atoms'_binding_energies_in_r²SCAN_eV": ["N bonded to 5 Ti, 0.0 Å deep: 396.83", "Ti bonded to 5 N, 0.2 Å deep: 454.80", "N bonded to 6 Ti, 2.2 Å deep: 397.44", "Ti bonded to 6 N, 2.2 Å deep: 454.55"], "structure": {"about": "In Å, with z along the outward normal. The atoms with lines are numbered, and the rest of the species and the slab's nearest atoms follow.", "cell_ang": [[10.77, 0.0, 0.0], [0.0, 10.77, 0.0], [0.0, 0.0, 19.0]], "atoms": ["Si1 0.00 0.00 0.00", "F2 0.32 -1.61 0.36", "Ti3 0.43 -2.20 -1.87", "N4 0.00 0.00 -1.71", "F 1.60 0.32 0.36", "F -0.32 1.61 0.36", "F -1.60 -0.32 0.36", "N 0.84 -4.16 -1.75", "N 0.41 -2.07 -3.90", "N -1.67 -2.50 -1.79", "N 2.50 -1.67 -1.79", "Ti 0.00 0.00 -3.91", "Ti -2.20 -0.43 -1.87", "Ti -0.43 2.20 -1.87", "Ti 2.20 0.43 -1.87", "Ti 0.83 -4.13 -3.92", "Ti -1.65 -2.47 -3.91", "Ti -1.25 -4.58 -1.92", "Ti 2.92 -3.73 -1.92", "Ti 2.47 -1.65 -3.91", "N 1.67 2.50 -1.79", "N -2.50 1.67 -1.79", "N -2.07 -0.41 -3.90", "N -0.41 2.07 -3.90", "N 2.07 0.41 -3.90", "N -0.84 4.16 -1.75", "N -4.16 -0.84 -1.75", "N 4.16 0.84 -1.75", "N -1.24 -4.56 -3.91", "N 2.90 -3.73 -3.91"]}, "run_times": ["the ground state of a slab in VASP, in PBEsol and then RPBE and then r²SCAN (109 atoms): 2,365 s on 16 vCPUs (AMD EPYC).", "a core hole of a slab in VASP, in PBEsol and then RPBE and then r²SCAN, 4 runs (109 atoms): 2,932 to 3,466 s each on 16 vCPUs (AMD EPYC, Intel Xeon)."]}